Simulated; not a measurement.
{"step": "Ga• + NH₃ → Ga–NH₂ + H", "site": "a dangling bond on Ga, backed by two As and one O", "place": "0.5 Å into the GaAs from interface 2, the lower cation-terminated (001) face of GaAs under Al₂O₃", "stack": "Al₂O₃ on Ga-terminated GaAs(001)", "series": ["a molecule that passivates one dangling bond and frees an H atom (at H121, a dangling bond on Ga, backed by two As and one O) in a stack of Al₂O₃ on Ga-terminated GaAs(001), by the molecule"], "model": "The clean cell has 257 atoms and is 11.3 × 11.3 Å in the plane. It repeats 18 Å of GaAs and 13 Å of amorphous Al₂O₃, with no vacuum. The cell is a periodic stack of 18 Å of GaAs(001), at its own r²SCAN lattice in the plane, and 13 Å of amorphous Al₂O₃, of about 3.2 g/cm³. The channel's two faces have 31 Ga–O and 2 Ga–H bonds. The film has just enough oxygen to close every shell. The learned potentials NEP89 and PET-MAD melted the film and cooled it over about 140 ps, with restraints that kept the faces' chosen bonds, the layers and a small dipole, and kept it from crystallising. It was chosen from several such quenches for a clean gap and a weak field in the channel, in r²SCAN. r²SCAN made and undid 24 defects in it, to let it settle, and relaxed its atoms and its period. A real interface has many local structures, and this is only one model.", "method": "Plane-wave PAW DFT in our DFT code, with waves that fade out about a cutoff of 510 eV and end at 561, the one k-point (¼, ¼, ¼) and 0.01 eV of Gaussian smearing. A model of springs sketched routes for this step, with its possible partners and the sides from which they meet. A learned potential followed those, and proposed 2 routes. The meta-GGA r²SCAN took a single point at each one's top, and relaxed the ends of each, with all atoms free in a fixed lattice. It ran a climbing-image nudged elastic band of five inner images on 1 of them. That path dipped under an end, so it was run again from the dip. The screened hybrid HSE06 then relaxed that route's ends and band again. The values in the double range-separated hybrid HISS and the long-range corrected hybrid LC-ωPBE are single points on HSE06's structures. The values in r²SCAN+rVV10 and the GGA RPBE are single points on r²SCAN's structures. The periodic images of each stage's fitted dipole are removed by this study's own model of layered dielectrics. Every functional's start, top and end were solved with a search for lower electronic states. This is one step at one site of one model, and another mechanism can be lower. The energies have no vibrations, tunnelling or temperature.", "known_errors": "Against 10 measured activation energies of H₂'s reaction with dangling bonds and of the H's loss, with zero-point terms, HSE06 was 0.35 eV off on average (16% of their size). That missed our marks, but beat predicting no change between like cases. The others' mean misses were: HISS 0.36 eV (17%), r²SCAN 0.39 eV (18%). At the Si and Ge of a channel, its barriers counted from H₂ in the gas were on average 0.33 eV too low (21%), and its energies to free an H atom 0.48 eV too high (18%). Some of the measured barriers count from H₂ dissolved in the oxide, which could move that first error by 0.1 eV (6%) either way. Those are all in Si, SiGe, SiC or SiO₂, and no other material's, passivant's or step's energy was checked. In 162 cases drawn at random, a wider search from another seed found a top over 0.1 eV lower in r²SCAN for 11, by up to 1.05 eV (65% of its barrier). In 124 cases, VASP's r²SCAN barrier on the same structures differed by 0.01 eV on average (0.9%). A site alone was relaxed once from the clean stack's structure, with no search for lower forms. ", "notes": ["In HSE06 and r²SCAN the H that is given off ends bonded to Ga6, and not as a free atom.", "In HSE06, HISS, r²SCAN, r²SCAN+rVV10 and RPBE the start has an electron in the stack's own bands, or on atoms further from the site. Its energy then may depend on this thin cell, so no barrier or reaction energy uses it.", "In LC-ωPBE the start has spin or a change of bonds elsewhere in the stack. Its energy then depends on this thin cell, so no barrier or reaction energy uses it."], "conventions": "The reaction energy is the end's less the start's. Each is this route's own local minimum, with the reactants or the products side by side, and their lowest form can lie well under it. Atoms keep their numbers in the clean stack, but for added ones and the site's own H, which follow those, and z runs across the layers. Each near atom is given in one periodic image, so a bond may cross the cell's edge. An IAO charge is an atom's charge in our DFT code's intrinsic atomic orbitals.", "bonds_in_HSE06": {"broken": ["Ga6–As14", "N258–H261"], "formed": ["Ga6–H261"]}, "reverse_barrier_eV": {"HSE06": 0.43, "HISS": 0.56, "LC-ωPBE": 0.66, "r²SCAN": 0.39, "r²SCAN+rVV10": 0.39, "RPBE": 0.28}, "eV over the neutral dangling bond alone and NH₃ in the gas": {"top": {"HSE06": 1.34, "HISS": 1.2, "LC-ωPBE": 1.03, "r²SCAN": 1.0, "r²SCAN+rVV10": 0.74, "RPBE": 2.07}, "end": {"HSE06": 0.91, "HISS": 0.64, "LC-ωPBE": 0.38, "r²SCAN": 0.61, "r²SCAN+rVV10": 0.35, "RPBE": 1.79}}, "paths": {"HSE06": {"distance_along_it_angstrom": [0.0, 0.93, 2.09, 2.76, 3.74, 4.33, 4.94], "uncorrected_energy_eV": [0.0, 0.06, 0.12, 0.12, 1.18, 0.97, 0.76], "lengths_angstrom": {"Ga1–N258": [2.0, 1.98, 1.99, 1.99, 1.87, 1.83, 1.87], "Ga6–As14": [2.52, 2.56, 2.6, 2.6, 2.9, 3.16, 3.28], "Ga6–H261": [2.61, 2.45, 2.25, 2.3, 1.62, 1.57, 1.58], "N258–H261": [1.02, 1.03, 1.04, 1.03, 1.86, 2.51, 2.75]}}, "r²SCAN": {"distance_along_it_angstrom": [0.0, 1.03, 2.22, 3.2, 4.17, 4.69, 5.48], "uncorrected_energy_eV": [0.0, 0.09, 0.13, 1.08, 0.75, 0.93, 0.7], "lengths_angstrom": {"Ga1–N258": [2.0, 1.99, 1.99, 1.87, 1.85, 1.84, 1.87], "Ga6–As14": [2.52, 2.6, 2.6, 2.91, 3.28, 3.27, 3.27], "Ga6–H261": [2.61, 2.25, 2.26, 1.61, 1.58, 1.58, 1.57], "N258–H261": [1.02, 1.03, 1.04, 1.92, 2.85, 2.66, 2.76]}}}, "hydrogen's_vibrations_in_r²SCAN": {"moving_atoms_with_all_others_held": ["H261"], "harmonic_modes_per_cm": {"start": [1073, 1265, 3178], "top": ["303i", 620, 1612], "end": [522, 595, 1796]}, "zero_point_energy_to_add_eV": {"barrier": {"H": -0.204, "D": -0.144}, "reverse_barrier": {"H": -0.042, "D": -0.03}, "reaction_energy": {"H": -0.161, "D": -0.114}}}, "rates": {"about": "Estimates as (kT/h) exp(−barrier/kT), with any zero-point term above, and with no entropy or tunnelling. They are for atoms that already lie as at that end, so the supply of a reactant isn't in them. A barrier under 0.15 eV has none, nor has a path with no top between its ends, or an end that is held or that lies over a dip. The isotope ratio is from the harmonic partition functions of the modes above. An error of 0.1 eV is a factor of 18 at 125 °C, and of 6 at 400 °C.", "reverse at 125 °C": {"log10_per_second": {"HSE06": 8.0, "HISS": 6.4, "LC-ωPBE": 5.1, "r²SCAN": 8.5, "r²SCAN+rVV10": 8.5, "RPBE": 9.9}, "spread_in_decades": 4.8, "rate_over_that_with_D_for_every_moving_H": 1.7}, "reverse at 400 °C": {"log10_per_second": {"HSE06": 10.2, "HISS": 9.3, "LC-ωPBE": 8.5, "r²SCAN": 10.5, "r²SCAN+rVV10": 10.5, "RPBE": 11.4}, "spread_in_decades": 2.9, "rate_over_that_with_D_for_every_moving_H": 1.5}}, "electrons_in_HSE06": {"gap of GaAs, eV": 1.25, "start": {"iao_charges": {"N258": -0.68, "H259": 0.33, "H260": 0.3, "H261": 0.31, "Ga1": 0.58}, "hirshfeld_spins": {"Ga3": 0.12, "Ga17": 0.09, "As14": 0.06, "As30": 0.04}}, "top": {"iao_charges": {"N258": -0.78, "H259": 0.29, "H260": 0.27, "H261": 0.0, "Ga1": 0.6}, "hirshfeld_spins": {"As14": 0.35, "N258": 0.13, "H261": 0.12, "Ga6": 0.11}, "localised orbitals over the valence edge of GaAs": [{"eV": -0.04, "spin": "up", "filling": 1.0, "largest_shares": {"As14": 0.29, "H261": 0.14, "N258": 0.09, "Ga6": 0.05}}, {"eV": 1.18, "spin": "down", "filling": 0.0, "largest_shares": {"As14": 0.27, "H261": 0.15, "N258": 0.08, "Ga6": 0.06}}]}, "end": {"iao_charges": {"N258": -0.86, "H259": 0.29, "H260": 0.28, "H261": -0.13, "Ga1": 0.6}, "hirshfeld_spins": {"As14": 0.55, "Ga6": 0.09}, "localised orbitals over the valence edge of GaAs": [{"eV": 1.29, "spin": "down", "filling": 0.0, "largest_shares": {"As14": 0.41, "H261": 0.11}}]}}, "ends_in_HSE06": {"start": [{"atom": "N258", "bonds_angstrom": {"H260": 1.018, "H261": 1.023, "H259": 1.027, "Ga1": 1.998}, "bond_angles_degrees": [106.1, 107.8, 108.8, 109.7, 110.4, 113.9]}, {"atom": "H259", "bonds_angstrom": {"N258": 1.027}}, {"atom": "H260", "bonds_angstrom": {"N258": 1.018}}, {"atom": "H261", "bonds_angstrom": {"N258": 1.023}}, {"atom": "Ga1", "bonds_angstrom": {"O117": 1.87, "N258": 1.998, "As9": 2.402, "As16": 2.41}, "bond_angles_degrees": [95.1, 102.5, 110.0, 110.9, 113.7, 123.3]}], "end": [{"atom": "N258", "bonds_angstrom": {"H260": 1.011, "H259": 1.014, "Ga1": 1.87}, "bond_angles_degrees": [105.5, 108.1, 108.1]}, {"atom": "H259", "bonds_angstrom": {"N258": 1.014}}, {"atom": "H260", "bonds_angstrom": {"N258": 1.011}}, {"atom": "H261", "bonds_angstrom": {"Ga6": 1.577}}, {"atom": "Ga1", "bonds_angstrom": {"N258": 1.87, "O117": 1.886, "As16": 2.429, "As9": 2.452}, "bond_angles_degrees": [103.7, 104.4, 105.6, 106.8, 116.3, 120.6]}]}, "near_atoms_in_HSE06_angstrom": {"start": {"H261": [0.26, -1.18, -0.83], "Ga6": [-1.68, 0.28, 0.14], "N258": [1.27, -1.24, -0.74], "H259": [1.67, -0.35, -0.44], "H260": [1.62, -1.44, -1.68], "As14": [0.06, 1.75, 1.22], "O126": [-1.43, -0.85, -1.52], "O120": [-2.87, 1.52, -0.51], "Al230": [-0.77, -0.02, -3.0], "Ga1": [1.88, -2.69, 0.5], "O186": [-1.14, 1.83, -2.7], "O250": [0.9, 0.46, -3.45], "O122": [3.1, 1.22, -0.03], "As9": [3.02, -1.22, 2.01], "Al148": [-2.09, -2.57, -2.2], "Al195": [3.29, 1.82, -1.62], "As16": [0.08, -3.84, 1.6], "O173": [3.46, 0.13, -2.41], "O232": [-0.69, -2.01, -3.62], "Al243": [2.43, -0.38, -3.74], "Ga2": [4.4, 0.32, 0.82], "O183": [2.21, -2.1, -3.34], "O128": [-1.33, -4.14, -1.7], "O117": [2.77, -3.86, -0.66], "Al184": [0.76, -2.96, -3.88], "Al166": [4.72, -0.97, -1.91], "Al238": [3.01, -3.7, -2.47], "O220": [1.26, -4.31, -2.88]}, "top, those over 0.1 Å from the start": {"H261": [0.0, 0.0, 0.0], "Ga6": [-1.62, 0.09, -0.02], "N258": [1.11, -1.31, -0.73], "H259": [1.75, -0.6, -1.06], "H260": [0.48, -1.6, -1.46], "As14": [0.08, 1.95, 1.39], "O126": [-1.66, -0.97, -1.7], "O120": [-2.73, 1.51, -0.46], "Al230": [-0.79, -0.13, -3.06], "Ga1": [1.82, -2.64, 0.38], "O122": [3.26, 1.47, 0.02], "As9": [2.97, -1.14, 1.91], "Al148": [-2.18, -2.67, -2.22], "O183": [2.28, -2.18, -3.41]}, "end, those over 0.1 Å from the start": {"H261": [-0.23, 0.51, 0.14], "Ga6": [-1.72, 0.04, -0.07], "N258": [1.16, -1.53, -1.07], "H259": [1.37, -0.58, -0.8], "H260": [0.16, -1.6, -1.09], "As14": [0.26, 2.12, 1.52], "O126": [-1.65, -1.0, -1.69], "Al230": [-0.75, -0.16, -3.06], "Ga1": [1.8, -2.67, 0.27], "O186": [-1.14, 1.72, -2.7], "O122": [3.24, 1.48, 0.03], "As9": [2.94, -1.17, 1.84], "Al148": [-2.18, -2.7, -2.23], "O232": [-0.62, -2.02, -3.71], "Al243": [2.43, -0.47, -3.65], "O183": [2.37, -2.24, -3.54], "O128": [-1.37, -4.25, -1.69], "O117": [2.76, -3.99, -0.67]}}, "run_times": ["r²SCAN relaxation in our DFT code (257 atoms): 99 s on 16 vCPUs (AMD EPYC).", "r²SCAN single point with a search for lower states in our DFT code, 2 runs (256 to 257 atoms): 109 to 354 s each on 32 vCPUs (AMD EPYC, Intel Xeon).", "sketches of the reaction's routes from a model of springs: 4 s on 2 vCPUs (AMD EPYC).", "searches for saddles and their ends with a learned potential, and not DFT (260 atoms): 112 s on one shared H100.", "r²SCAN single point in our DFT code, 2 runs (260 atoms): 253 to 308 s each on 16 vCPUs (AMD EPYC 9755, Intel Xeon).", "r²SCAN relaxation of a reaction's end in our DFT code, 5 runs (256 to 260 atoms): 257 to 644 s each on 16 vCPUs (AMD EPYC, Intel Xeon).", "r²SCAN elastic band in our DFT code (260 atoms): 4,400 s on 32 vCPUs (AMD EPYC 9755).", "r²SCAN relaxation of a reaction's end in our DFT code, 2 runs (260 atoms): 15 to 22 s each on one H100.", "r²SCAN elastic band in our DFT code (260 atoms): 124 s on one H100.", "r²SCAN single point with a search for lower states in our DFT code, 3 runs (260 atoms): 18 to 20 s each on one H100.", "HSE06 relaxation in our DFT code (257 atoms): 25 s on one H200.", "HSE06 single point with a search for lower states in our DFT code, 2 runs (256 to 257 atoms): 46 s each on one H200.", "HSE06 relaxation of a reaction's end in our DFT code, 2 runs (260 atoms): 32 to 34 s each on one H100.", "HSE06 elastic band in our DFT code (260 atoms): 472 s on one H100.", "HSE06 single point with a search for lower states in our DFT code, 3 runs (260 atoms): 61 to 66 s each on one H100.", "HSE06 relaxation of a reaction's end in our DFT code (256 atoms): 26 s on one H200.", "HISS single point with a search for lower states in our DFT code, 2 runs (260 atoms): 77 to 81 s each on one H100.", "HISS single point with a search for lower states in our DFT code, 2 runs (256 to 257 atoms): 78 to 120 s each on one H200.", "HISS single point with a search for lower states in our DFT code (260 atoms): 1,953 s on 32 vCPUs (AMD EPYC 9755).", "RPBE single point with a search for lower states in our DFT code, 3 runs (260 atoms): 15 to 20 s each on one H100.", "RPBE single point with a search for lower states in our DFT code, 2 runs (256 to 257 atoms): 240 to 290 s each on 32 vCPUs (Intel Xeon).", "r²SCAN+rVV10 single point with a search for lower states in our DFT code, 3 runs (260 atoms): 19 to 33 s each on one H100.", "r²SCAN+rVV10 single point with a search for lower states in our DFT code, 2 runs (256 to 257 atoms): 189 to 240 s each on 32 vCPUs (AMD EPYC, Intel Xeon).", "LC-ωPBE single point with a search for lower states in our DFT code, 3 runs (260 atoms): 112 to 200 s each on one H100.", "LC-ωPBE single point with a search for lower states in our DFT code, 2 runs (256 to 257 atoms): 92 s each on one H200.", "r²SCAN displacements of hydrogen in our DFT code, 3 runs (260 atoms): 726 to 853 s each on 16 vCPUs (AMD EPYC, Intel Xeon)."]}